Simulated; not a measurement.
{"formula": "NaCl2F8", "space_group": "C2/c", "property": "orbital make-up of the electronic states", "method": {"name": "r²SCAN, with Löwdin's projections of the states", "program": "our DFT code", "known_error": "In our tests on 61 crystals, our DFT code and VASP agreed within 0.05 eV on a centre and 1 point on a share nine times in ten, but another choice of orbitals often changes a share by 10 to 60% of itself, and typically moves a centre by 0.1 eV, or by 0.3 for an early metal's d and 0.7 for a metal's p."}, "notes": ["Our DFT code projects the states on free atoms' orbitals, made orthogonal by Löwdin's method, and our own script averages over energy, so counts and shares are approximate.", "A shell's centre is the mean energy of the middle 80% of its filled states, over all its element's atoms, and its marks are the means around their 10% and 90% points. Its count includes its share of the bonds, so a formally empty shell has one too.", "What a shell has below the lowest energy that is counted, as in the 2s bands of N, O and F, is left out, so its count can be short.", "Energies are from the valence-band top, and states are counted down to −12 eV. A shell may have gaps between its marks, so its centre is a mean and needn't be a level. Weight in a distant band can pull a mark far out, and the centre too.", "The shares of the highest filled and the lowest empty state are means over any states that are degenerate with them. Those within 0.3 eV can differ, since a flatter band nearby can outweigh that state.", "The rest of the states lies in shells that aren't named, such as most elements' outer s, or in no orbital, as between the atoms. Most metals' empty p shells aren't projected on, so their neighbours' counts and shares take in part of that weight.", "The remaining notes are on the crystal's structure and ground state.", "r²SCAN can choose the wrong magnetic order, or give one to a crystal that really has none."], "caution": "The crystal's structure or ground state is in some doubt; see the notes after the results.", "structure": {"cell": {"a": 6.578, "b": 10.491, "c": 9.919, "beta": 98.52}, "sites": [["Na", "4e", 0, 0.0353, 0.25], ["Cl", "8f", 0.0565, 0.2593, 0.5616], ["F", "8f", 0.0331, 0.3707, 0.0563], ["F", "8f", 0.0569, 0.1374, 0.0498], ["F", "8f", 0.1711, 0.1382, 0.6792], ["F", "8f", 0.1818, 0.3787, 0.6688]], "relaxed_in": "r²SCAN", "starting_structure": "a calculated one from the Alexandria database"}, "values": {"filled_shells": {"Cl 3p": {"electrons_per_atom": 3.2, "centre_eV": -5.58, "lower_mark_eV": -7.4, "upper_mark_eV": -0.4}, "F 2p": {"electrons_per_atom": 5.3, "centre_eV": -2.68, "lower_mark_eV": -6.0, "upper_mark_eV": -1.1}}, "shares_within_0.3_eV_of_the_valence_band_top_percent": {"F 2p": 59, "Cl 3p": 39, "the rest": 2}, "shares_within_0.3_eV_of_the_conduction_band_bottom_percent": {"F 2p": 52, "Cl 3p": 46, "the rest": 3}, "shares_of_the_highest_filled_state_percent": {"F 2p": 55, "Cl 3p": 44, "the rest": 2}, "shares_of_the_lowest_empty_state_percent": {"F 2p": 52, "Cl 3p": 45, "the rest": 2}}, "ground_state": {"method": "r²SCAN", "program": "our DFT code", "energy_above_hull_meV_per_atom": 71, "magnetic_order": "antiferromagnetic", "kind_of_order_is_decided_in_this_method": false}, "notes_on_the_results": {"notes": ["The remaining notes are on the crystal's structure and ground state.", "The magnetic order is undecided, since the lowest states are too close to rank with confidence. Each spin is spread over several atoms or lies between them. The spin density's absolute value adds up to 1.09 μB per formula unit, and the moments within atomic spheres, without their signs, to 0.75. The state that counts as parallel spins has a net moment of 1.00 μB per formula unit.", "Where a spin is spread over several atoms, as here, the gap in r²SCAN was typically about half of HSE06's in our tests."]}, "run_times": {"this_property": ["Our DFT code, r²SCAN single point with density of states (44 atoms, 45 k-points, 360-point k-mesh for the density of states, spin-polarised): 8.4 min on 16 vCPUs (Intel Xeon)."]}}